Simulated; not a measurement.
{"formula": "CoRh4Zn2Sn", "space_group": "P4/mmm", "property": "magnetic ground state among collinear orders", "method": {"name": "r²SCAN", "program": "dft", "known_error": "On metals of V to Ni other than oxides and halides in our tests, it told rightly whether a magnet has a net moment or is an antiferromagnet in 82 of 96, made strong magnets' net moments 14% too large on average, and gave moments to 13 of 22 that have no magnetic order. Its competing phases and elements may have used any of our builds. Put on one zero, their energies agreed within 0.13 meV per atom in nine of ten, but about one magnetic run in fifty ended in another state."}, "notes": ["The moments are spins alone, and a site's is that within a sphere whose radius is about 0.4 of its atom's shortest bond.", "The values with spin–orbit coupling rest on a further run, with no atom moved and the spins started along c. All the others leave it out.", "Moments that are too large can reverse the polarisation's sign, as they do in iron.", "r²SCAN puts the magnetic metals Cr, Fe and Co too low in energy beside many of their compounds, so one that has been made can seem unstable, most of all where that element is among its competing phases.", "In our tests r²SCAN made most magnetic metals' net moments too large, a few by over half. A weak moment can be several times too large, and even a large one may not be real."], "caution": "Some of these results are doubtful; see the notes after them.", "values": {"magnetic_order": "ferromagnetic", "kind_of_order_is_decided_in_this_method": true, "net_moment_μB_per_formula_unit": 3.34, "magnetisation_T": 0.35, "site_moments_μB": {"Co": 2.36, "Rh": 0.29}, "spin_polarisation_at_fermi_level_percent": -30, "with_spin_orbit": {"sizes_of_spin_moments_μB": {"Co": 2.36, "Rh": 0.3}, "net_spin_moment_μB_per_formula_unit": 3.38}, "without_it_on_the_same_k_points": {"sizes_of_spin_moments_μB": {"Co": 2.36, "Rh": 0.3}, "net_spin_moment_μB_per_formula_unit": 3.39}, "list_of_orders": [{"order": "parallel spins", "energy_meV_per_magnetic_atom": 0}, {"order": "spins opposed in none of the Co–Co pairs at 4.31 Å and half at 6.04 Å", "energy_meV_per_magnetic_atom": 7.4}, {"order": "spins opposed in none of the Co–Co pairs at 4.31 Å and all at 6.04 Å", "energy_meV_per_magnetic_atom": 29}, {"order": "spins opposed in all of the Co–Co pairs at 4.31 Å and all at 6.04 Å", "energy_meV_per_magnetic_atom": 64}]}, "structure": {"cell": {"a": 4.305, "c": 6.042}, "sites": [["Co", "1a", 0, 0, 0], ["Rh", "4i", 0, 0.5, 0.2421], ["Zn", "1b", 0, 0, 0.5], ["Zn", "1c", 0.5, 0.5, 0], ["Sn", "1d", 0.5, 0.5, 0.5]], "relaxed_in": "r²SCAN", "starting_structure": "a calculated one from the Open Quantum Materials Database"}, "ground_state": {"method": "r²SCAN", "program": "dft", "energy_above_hull_meV_per_atom": 53}, "notes_on_the_results": {"notes": ["By their coarse meshes of k-points, the list's energies can be several meV off.", "The polarisation is averaged over about 0.1 eV, and is negative since it favours the minority spin.", "This is the lowest state found from eight collinear starts. The list's distances and energies, per Co, are from rougher runs with fewer k-points, on the structure relaxed from parallel spins. With the two compared states relaxed and with the full k-points, the best other state (spins opposed in none of the pairs at 4.31 Å and all at 6.04 Å) lies 4.3 meV per Co higher. The list leaves out further states, from +91 up."]}}